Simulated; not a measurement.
{"series": "Knocking Ga, kicked with any ligands of its own, off a rearranged form of bare β-Ga₂O₃(010), along the normal, after a modification (O replaced by 2 Cl)", "what_changes": "the coverage, and with it the site", "about": "These values are gathered from the members' own records, and the series may have further members that aren't given here. A pair of members is compared in the methods that have both. The methods disagree on it if two put it in opposite orders, each by more than any stated margin, and it's otherwise too close to tell if one is within that margin. Signs are counted likewise. A percentage is null where the mean size is within the margin. Agreement between methods doesn't show that they're right.", "quantities": [{"quantity": "the least kick that takes it off, in eV", "methods_and_checks": ["Molecular dynamics in r²SCAN in VASP, on few k-points, with each threshold found to within 3%. Where surfaces are compared, each has one site, chosen for its few bonds to the host, and beside a foreign atom if any is. It needn't be the easiest site. A group's atoms all get the same velocity, and the threshold for a recoil of just one of them could be quite different. A sample was searched again in other functionals. Three thresholds in r²SCAN were checked against electron-beam damage. A threshold's largest part is the energy to free an atom, which was checked by 24 elements' cohesive energies, without zero-point or spin–orbit terms. In r²SCAN those are a mean of 0.36 eV (6%) off, and the differences between elements 0.51 eV (25%), of which 94% have the right sign. The three thresholds meet the marks that were set beforehand, and those differences miss theirs, of 20%. Neither check has a surface of this sort, so it's unchecked."], "members": [{"member": "none: Ga from atom 68, with 4 bonds to O", "note": "Its own record lists doubts.", "r²SCAN": 13.9}, {"member": "4 in the cell, or 2.9 per nm²: GaCl from atom 107, with 3 bonds to Cl and O", "note": "GaCl₂ leaves.", "r²SCAN": 7.9}]}, {"quantity": "the frozen removal energy, in eV", "methods_and_checks": ["In VASP, on few k-points. The energy to take the kicked atoms far away with every atom frozen, theirs and the slab's, as single points on the r²SCAN structure. The slab and the free atoms are each neutral, and each the lowest that a few starting spins led to. The other methods start from r²SCAN's electronic states, and only rVV10 has long-range dispersion. Nothing relaxes, so it's more than a desorption energy. It can't be measured."], "members": [{"member": "none: Ga from atom 68, with 4 bonds to O", "note": "Its own record lists doubts.", "r²SCAN": 11.19, "r²SCAN+rVV10": 11.38, "PBEsol": 11.76, "RPBE": 9.94, "HSE06": 11.26}, {"member": "4 in the cell, or 2.9 per nm²: GaCl from atom 107, with 3 bonds to Cl and O", "r²SCAN": 7.2, "r²SCAN+rVV10": 7.51, "PBEsol": 6.95, "RPBE": 5.61, "HSE06": 7.39}], "agreement": {"margin": 0.1, "all methods": {"on_each_member's_sign": {"agree": 2, "disagree": 0}, "on_each_pair's_order": {"agree": 1, "disagree": 0}}, "r²SCAN+rVV10 against r²SCAN": {"on_each_member's_sign": {"agree": 2, "disagree": 0}, "on_each_pair's_order": {"agree": 1, "disagree": 0}, "mean_difference": 0.25, "mean_absolute_difference_as_percent_of_the_mean_size": 2.7, "mean_absolute_difference_in_changes_between_members_as_percent_of_their_mean_size": 3.0}, "PBEsol against r²SCAN": {"on_each_member's_sign": {"agree": 2, "disagree": 0}, "on_each_pair's_order": {"agree": 1, "disagree": 0}, "mean_difference": 0.16, "mean_absolute_difference_as_percent_of_the_mean_size": 4.5, "mean_absolute_difference_in_changes_between_members_as_percent_of_their_mean_size": 20.6}, "RPBE against r²SCAN": {"on_each_member's_sign": {"agree": 2, "disagree": 0}, "on_each_pair's_order": {"agree": 1, "disagree": 0}, "mean_difference": -1.42, "mean_absolute_difference_as_percent_of_the_mean_size": 15.4, "mean_absolute_difference_in_changes_between_members_as_percent_of_their_mean_size": 8.5}, "HSE06 against r²SCAN": {"on_each_member's_sign": {"agree": 2, "disagree": 0}, "on_each_pair's_order": {"agree": 1, "disagree": 0}, "mean_difference": 0.13, "mean_absolute_difference_as_percent_of_the_mean_size": 1.4, "mean_absolute_difference_in_changes_between_members_as_percent_of_their_mean_size": 3.0}}}]}